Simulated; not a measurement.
{"what": "The passage of one Se atom through graphene with a single C vacancy.", "series": ["Non-metal atoms through graphene with a single C vacancy (the atom changes)", "Se atoms through openings in graphene (the opening changes)"], "method": "Plane-wave PAW DFT in VASP 6.6.1, with Gaussian smearing of 0.05 eV, and a correction of the energy for the cell's dipole. Structures, and every value that names no other method, are from r²SCAN+rVV10 on a shifted 2×2 k-mesh, at its own lattice constant. Structures, paths and vibrations are on quicker settings (450 eV, coarser grids and softer datasets), and the values under energies are single points at 500 eV. At each minimum and top the next lower total moment was tried too. So was the next higher, if the free guest and the empty sheet have that much, if moments were opposed, or if the gap for turning a spin was under 1.2 eV. Where a low-lying state had two or more unpaired electrons on separate atoms, one start with those opposed was tried as well. The values of HSE06+D3(BJ), rev-vdW-DF2, RPBE+D3(0) are single points at those structures, from r²SCAN+rVV10's lowest spin state and any of another total within 0.4 eV, and not their own minima or saddles. D3 is added by the library dftd3, with no three-body term. Each value under energies includes the change that r²SCAN+rVV10 gave on a shifted 4×4 k-mesh. The periodic cell is neutral, with one guest, and the sheet free-standing, with no substrate or field. Spin is collinear, with no spin–orbit coupling. Energies are static, with no zero-point or thermal terms, except where they say so.", "search": "The learned potential PET-MAD-S 1.6 proposed the structures: it dropped the atom on up to ten spots of each face (or of one, where they're alike) and put it at 16 random places in the sheet, all within 2.3 Å of the defect's middle, and relaxed 15 ways through, of which 1 had its minima relaxed in DFT. The minima and tops given here were then relaxed in r²SCAN+rVV10, with every atom free and the cell fixed, by our own optimiser. A hop's images were roughly relaxed across it, each with a spring to its proposed place, and its saddle was then converged with no spring. A saddle's order was tested only in the guest's own vibrations. The atom was also dropped into the widest channel in r²SCAN+rVV10 itself, and straight over the potential's best landing if that lay within the sheet and no other drop had reached it. The path is the lowest over all those hops, which may be joined through copies by symmetry. Hops that looked far lower than the highest weren't climbed. No path was tried on which the atom stays behind in place of one of the sheet's, or carries one away, so a lower route may exist.", "lab_check": "This kind missed its only measured barrier: r²SCAN+rVV10 gives 4.2 eV for H through flat graphene, four times the 1.0 eV that one lab infers for it (Sun et al., arXiv:1912.09220), perhaps of another process. H's binding to graphene is within 3% of a value inferred from its lifetime on graphite, and Si's bond in graphene's vacancy within 4% of its imaged length. Six of seven observed sites or moments are right. The exception is H on h-BN, which is seen on B in a thin film, and here rests unbonded. Nothing is checked for the chalcogenides, or for a barrier at a defect.", "known_errors": "The search can miss a lower path or minimum. Two random cases that were searched again, harder and from another seed, gave the same within 1 meV, which is too few to say how often. The cell's size is still untested for atoms. The other functionals are at the main one's lattice constant, so part of their spread is strain. In graphene and h-BN, RPBE gains about 0.8 eV for each Å by which the sheet's bonds lengthen in all, which can be most of a low barrier, and rev-vdW-DF2 a third of that. ", "definitions": "A minimum counts if the guest has pulled none of the sheet's atoms from its place and lies within 3.1 Å of the defect's axis, or else only where no other was found. A landing is the lowest such one that an atom dropped from that side relaxed into, which can lie within the sheet, or any lower one on the paths at over 0.5 Å from the middle on that side, if the way from there has the same top. A barrier is the path's top over that landing, so it leaves out the energy to get away again afterwards. The binding energy is the free atom's and the empty sheet's, less that of the deepest minimum that counts, which needn't lie on the path. A height is over the sheet's middle plane, as that lies about the atom. ", "empty_sheet": {"cell": "C71", "lattice_constant_A": 2.456, "faces_are_alike": true, "widest_straight_channel_radius_to_the_nuclei_A": 1.4, "buckling_A": 0.0, "cell_moment_muB": {"r²SCAN+rVV10": 2.0, "HSE06+D3(BJ)": 2.0, "rev-vdW-DF2": 1.85, "RPBE+D3(0)": 1.96}, "about": "It was relaxed from the lowest form that an earlier search, in our DFT code, had found from starts near the plain cut. One whose atoms have hopped to other sites could be lower.", "largest_move_as_the_opening_relaxed_A": 0.2}, "free_atom_moment_muB": {"r²SCAN+rVV10": 2.0, "HSE06+D3(BJ)": 2.0, "rev-vdW-DF2": 2.0, "RPBE+D3(0)": 2.0}, "outcome": "In r²SCAN+rVV10 the top lies 1.7 eV under the free atom, so the barrier and any rate are only those of moving between two bound sites, and not of getting free. In r²SCAN+rVV10 the opening holds the atom 5.5 eV more tightly than the perfect sheet's face does, so getting away costs more than passing.", "energies": {"barrier_from_above_eV": {"r²SCAN+rVV10": 3.98, "HSE06+D3(BJ)": 4.01, "rev-vdW-DF2": 4.04, "RPBE+D3(0)": 4.25}, "binding_energy_eV": {"r²SCAN+rVV10": 5.71, "HSE06+D3(BJ)": 6.03, "rev-vdW-DF2": 5.79, "RPBE+D3(0)": 5.32}, "top_over_the_free_atom_eV": {"r²SCAN+rVV10": -1.73, "HSE06+D3(BJ)": -2.02, "rev-vdW-DF2": -1.75, "RPBE+D3(0)": -1.07}, "deepest_minimum_over_an_adatom_on_the_perfect_sheet_eV": {"r²SCAN+rVV10": -5.51, "HSE06+D3(BJ)": -5.81, "rev-vdW-DF2": -5.54, "RPBE+D3(0)": -5.1}, "top_over_an_adatom_on_the_perfect_sheet_eV": {"r²SCAN+rVV10": -1.53, "HSE06+D3(BJ)": -1.8, "rev-vdW-DF2": -1.5, "RPBE+D3(0)": -0.85}}, "agreement": {"barrier_from_above": "The 4 functionals span 0.27 eV (7% of r²SCAN+rVV10's value), and agree on the sign.", "binding_energy": "The 4 functionals span 0.71 eV (12% of r²SCAN+rVV10's value), and agree on the sign.", "top_over_the_free_atom": "The 4 functionals span 0.95 eV (55% of r²SCAN+rVV10's value), and agree on the sign."}, "the_guest's_vibrations_per_cm": {"about": "Harmonic, and negative where imaginary. The sheet is held still, so the top's lowest, which is taken as the one along the path, can be real. Those under about 100, or 200 for H, are within the noise.", "at_the_landing_from_above": [264, 298, 298], "at_the_top": [-268, 453, 454]}, "what_zero_point_energy_would_add_to_the_barrier_eV": 0.0, "rates": {"about": "Passages a second of an atom at the upper landing, by harmonic transition-state theory with no tunnelling: the prefactor times exp(−barrier/kT). The prefactor has only the guest's own vibrations and zero-point energy, with the sheet held still and soft or imaginary modes taken as at least 50 cm⁻¹, so it's rough, by a factor of ten or more. It leaves out getting away on the far side, and the atom's leaving, pairing or etching the sheet by easier ways.", "at_25_C": {"log10_of_the_prefactor_per_s": 12.5, "log10_of_the_rate_per_s": {"r²SCAN+rVV10": -54.8, "HSE06+D3(BJ)": -55.3, "rev-vdW-DF2": -55.8, "RPBE+D3(0)": -59.4}, "spread_in_decades": 4.6}, "at_400_C": {"log10_of_the_prefactor_per_s": 12.5, "log10_of_the_rate_per_s": {"r²SCAN+rVV10": -17.3, "HSE06+D3(BJ)": -17.5, "rev-vdW-DF2": -17.7, "RPBE+D3(0)": -19.3}, "spread_in_decades": 2.0}}, "landing_from_above": {"height_A": 1.19, "nearest_neighbours_A": {"C": [1.88, 1.88, 1.88]}, "moment_in_the_guest's_paw_sphere_muB": 0.0, "guest_bader_charge_e": 0.76, "largest_move_of_a_sheet_atom_A": 0.69, "cell_moment_muB": 0}, "top_of_the_path": {"height_A": -0.21, "nearest_neighbours_A": {"C": [1.76, 1.76, 1.76]}, "moment_in_the_guest's_paw_sphere_muB": 0.0, "guest_bader_charge_e": 0.65, "largest_move_of_a_sheet_atom_A": 0.87, "cell_moment_muB": 0, "energy_of_deforming_the_sheet_alone_eV": 2.24}, "path": {"about": "From above to below, in r²SCAN+rVV10 on the quicker settings and the coarser mesh. Energies count from the landing from above, and the images' include the smearing's entropy. Images are only roughly relaxed, on springs, and can lie a few per cent over a saddle. Of two humps in a hop that mirror each other only one was climbed.", "steps": [{"minimum_eV": 0.0, "height_A": 1.19, "nearest_neighbours_A": {"C": [1.88, 1.88, 1.88]}}, {"hop": "climbed", "top_eV": 4.04, "images_height_A": [1.19, 0.84, 0.36, -0.21, -0.7, -1.19], "images_eV": [0.0, 0.79, 2.28, 4.04, 1.19, 0.0], "images_cell_moment_muB": [0.0, 0.0, 0.0, 0.0, 0.0, 0.0]}, {"minimum_eV": 0.0, "height_A": -1.19, "nearest_neighbours_A": {"C": [1.88, 1.88, 1.88]}}], "crosses_this_far_from_the_axis_A": 0.0, "higher_paths_tops_eV": [4.28]}, "structures": {"about": "Cartesian positions in Å, from r²SCAN+rVV10, of the guest and then of 24 of the sheet's atoms about its way.", "cell": [[14.737, 0.0, 0.0], [-7.368, 12.762, 0.0], [0.0, 0.0, 14.0]], "empty": ["C 1.19 -0.51 0.00", "C -1.14 1.99 0.00", "C 0.15 1.28 0.00", "C -1.18 3.46 0.00", "C 1.15 -1.98 0.00", "C 2.40 -2.75 0.00", "C 2.46 0.05 0.00", "C 3.68 -0.68 0.00", "C 1.28 2.10 0.00", "C 2.53 1.46 0.00", "C 0.02 4.22 0.00", "C 1.25 3.53 0.00", "C 3.66 -2.09 0.00", "C 3.73 2.15 0.00", "C -3.73 -0.74 0.00", "C -3.72 -2.15 0.00", "C -2.50 -2.86 0.00", "C -2.50 -0.04 0.00", "C -1.37 -0.79 0.00", "C -3.65 2.10 0.00", "C -2.43 1.38 0.00", "C 0.00 -4.21 0.00", "C -1.28 -2.15 0.00", "C -0.02 -2.80 0.00"], "landing_from_above": ["Se 0.00 0.00 1.57", "C 1.39 -0.80 0.59", "C -1.25 2.17 0.34", "C 0.00 1.60 0.59", "C -1.24 3.57 0.06", "C 1.26 -2.17 0.34", "C 2.47 -2.85 0.06", "C 2.50 -0.01 0.34", "C 3.71 -0.71 0.06", "C 1.25 2.17 0.34", "C 2.48 1.43 0.33", "C 0.00 4.26 -0.02", "C 1.24 3.56 0.05", "C 3.69 -2.13 -0.02", "C 3.69 2.13 0.11", "C -3.71 -0.71 0.05", "C -3.69 -2.13 -0.02", "C -2.47 -2.85 0.05", "C -2.51 -0.01 0.34", "C -1.39 -0.80 0.59", "C -3.69 2.13 0.11", "C -2.48 1.43 0.33", "C 0.00 -4.26 0.11", "C -1.26 -2.17 0.34", "C 0.00 -2.86 0.33"], "top_of_the_path": ["Se 0.00 0.00 -0.67", "C 1.52 -0.88 -0.70", "C -1.27 2.25 -0.46", "C 0.00 1.76 -0.71", "C -1.25 3.62 -0.15", "C 1.31 -2.23 -0.45", "C 2.51 -2.89 -0.15", "C 2.58 -0.02 -0.45", "C 3.76 -0.73 -0.15", "C 1.27 2.25 -0.45", "C 2.49 1.44 -0.38", "C 0.00 4.29 -0.04", "C 1.25 3.62 -0.14", "C 3.72 -2.15 -0.04", "C 3.69 2.13 -0.11", "C -3.76 -0.73 -0.15", "C -3.72 -2.15 -0.05", "C -2.51 -2.89 -0.15", "C -2.58 -0.02 -0.46", "C -1.52 -0.88 -0.71", "C -3.69 2.13 -0.11", "C -2.49 1.44 -0.39", "C 0.00 -4.26 -0.11", "C -1.31 -2.23 -0.45", "C 0.00 -2.88 -0.38"]}, "run_times": ["r²SCAN+rVV10 relaxations of the perfect sheet's unit in VASP, at eight lattice constants (2 atoms): 292 s on 8 vCPUs (AMD EPYC).", "r²SCAN+rVV10 relaxation in VASP, with any trials of other spin states, 4 runs (71 to 72 atoms): 1,950 to 10,787 s each on 16 vCPUs (AMD EPYC, Intel Xeon).", "a search for resting places and paths, by the learned potential PET-MAD-S 1.6 (72 atoms): 450 s on 8 vCPUs (Intel Xeon).", "r²SCAN+rVV10 relaxation of one image across its path, in VASP, 10 runs (72 atoms): 1,104 to 3,173 s each on 16 vCPUs (AMD EPYC, Intel Xeon).", "r²SCAN+rVV10 search for a saddle in VASP, with the guest's vibrations and any trials of other spin states there, 2 runs (72 atoms): 3,226 to 3,891 s each on 16 vCPUs (AMD EPYC).", "single points in VASP, with any trials of other spin states, by r²SCAN+rVV10, rev-vdW-DF2, RPBE+D3(0), 3 runs (71 to 72 atoms): 2,810 to 10,283 s each on 16 vCPUs (AMD EPYC, Intel Xeon).", "single points in VASP, with any trials of other spin states, by r²SCAN+rVV10, HSE06+D3(BJ), 3 runs (71 to 72 atoms): 1,908 to 5,513 s each on 32 vCPUs (AMD EPYC, Intel Xeon).", "single points in VASP, with any trials of other spin states, by r²SCAN+rVV10 (71 atoms): 3,621 s on 16 vCPUs (AMD EPYC).", "the guest's vibrations by finite differences, in r²SCAN+rVV10, in VASP (72 atoms): 1,104 s on 16 vCPUs (AMD EPYC).", "single points in VASP, with any trials of other spin states, by r²SCAN+rVV10, rev-vdW-DF2, RPBE+D3(0) (1 atoms): 511 s on 8 vCPUs (AMD EPYC).", "single points in VASP, with any trials of other spin states, by r²SCAN+rVV10, HSE06+D3(BJ) (1 atoms): 389 s on 8 vCPUs (AMD EPYC).", "single points in VASP, with any trials of other spin states, by r²SCAN+rVV10 (1 atoms): 141 s on 8 vCPUs (AMD EPYC)."]}